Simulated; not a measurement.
{"material": "amorphous SiO₂/largely crystalline HfO₂ with an oxide layer of 75% Ti and 25% Ta", "family": "dipole layers between amorphous silica and largely crystalline hafnia", "design": {"dopant": "Ti", "codopant": "Ta", "share": 25}, "added_cations_1e14_per_cm2": {"Ta": 1.81, "Ti": 5.44}, "method": "Learned potentials made this structure. NEP89 quenched the two films, and PET-MAD relaxed them, and then, with every mass set to 25 u, melted the middle of the stack at 5000 K, held it at 3200 K for 4.5 ps, cooled it to 1400 K in 9 ps and then to 100 K, and relaxed it. r²SCAN at 500 eV (PAW, Γ point, dipole correction) then relaxed it for up to 12 steps, towards 0.12 eV/Å. Atoms tagged 0 stayed where the potentials put them, and those tagged 2 moved as one body. The undoped stacks' and crystalline oxides' values were calculated beforehand in the DFT code, with the same PAW files. A threshold shift is the vacuum step of a blank, which is the same stack with a layer of HfO₂, less this stack's.", "check_against_measurements": "This method missed its check: for six elements, differences between mean shifts were 0.32 V off, where 0.25 was allowed and predicting no change gives 0.44. That supports a large change's direction, and not its size. The other quantities are unchecked. Measured with Ti alone, in other stacks: about +0.25 V for 1 nm of its oxide (Maeng et al., Applied Physics Letters 96, 082905, 2010).", "limits": "There is no silicon channel, gate metal or fixed charge, and the layer was put at the interface by hand. The potentials have no explicit long-range electrostatics. PET-MAD's energies favour large dipoles more than r²SCAN's do, so it probably exaggerates differences between layers. The slab's free faces can set its gap. The melt's height is fixed by an assumed volume for each oxide, which the added thickness mostly repeats.", "note": "This is one small glass. Its step scatters from glass to glass by 0.6 to 1.2 V, depending on the layer, so only the mean of many is a prediction. A state's shares are as the DFT code divides it among the atoms, and another division would give other shares.", "zero_of_the_shifts": "The blank only adds HfO₂ to HfO₂, which should shift nothing, yet its vacuum step lies 0.26 ± 0.05 V from that of the stack with no layer, for an unknown cause. So the zero of these shifts is unsure by about that much, and those from the blank were mostly more negative than the measured ones.", "threshold_shift_of_all_cells_V": {"mean": -0.002, "standard_error": 0.066, "cells": 128, "mean_from_the_stack_with_no_layer": 0.263}, "r2SCAN": {"vacuum_step_hafnia_less_silica_eV": -1.422, "slab_gap_eV": 3.053, "highest_filled_state_shares": {"Si": 0.0, "O": 0.95, "Hf": 0.05, "Ta": 0.0, "Ti": 0.0}, "lowest_empty_state_shares": {"Si": 0.0, "O": 0.19, "Hf": 0.02, "Ta": 0.04, "Ti": 0.74}, "threshold_shift_V": -0.444, "largest_force_left_eV_per_angstrom": 0.071, "dopants": {"Ta": {"effective_coordination_number": 4.89, "oxygen_bond_angstrom": 1.944, "share_of_its_oxygens_on_Si": 0.09, "share_of_its_oxygens_on_Hf": 0.64}, "Ti": {"effective_coordination_number": 4.29, "oxygen_bond_angstrom": 1.871, "share_of_its_oxygens_on_Si": 0.39, "share_of_its_oxygens_on_Hf": 0.39}}, "Si_O_Si_bridges": 42, "oxygens_on_one_Si": 12, "O_O_bonds": 0}, "structure_from_the_learned_potentials": {"cell_angstrom": [10.5, 10.5, 29.0], "elements": "Si O O O O Si O Si O O O O O O O O Si O O O O Si Si O Si Si Si Si O O O O O O O O O Si O O O Si Si O O O Si O Si Si Si Si O O Si O O O O O O O Si Si O O Si Si O Si O O O O O O O Hf O O O O O O Hf Hf Hf Hf Hf Hf Hf O O Hf Hf Hf Hf Hf Hf Hf Hf Hf Hf O O O O O Hf O O O Hf O O Hf O O O O O O O O O O O O O Hf O O Hf O O O O O Hf O O O O O O O Ta O O O Ti Ti Ti Ta O Ti Ti O O O O O O Ti O O O O O", "tags": "0000011001100101111111111000100010000001101111100111010010010100111111102211121211121211122221211111122122122111212211122212221222112222111221121111111111111111111111111", "positions_angstrom": [[9.438, 1.567, 7.301], [3.667, 6.087, 7.461], [10.252, 8.343, 5.681], [7.912, 2.169, 7.454], [0.241, 3.894, 8.582], [9.29, 8.613, 12.261], [3.628, 6.194, 18.142], [0.986, 3.529, 7.209], [6.335, 0.138, 7.216], [1.971, 6.669, 12.955], [4.246, 0.33, 10.757], [3.45, 8.221, 8.984], [4.907, 9.695, 5.324], [1.51, 2.342, 10.316], [9.073, 8.654, 8.18], [2.058, 4.077, 12.269], [1.226, 5.482, 12.152], [6.009, 1.888, 11.801], [1.003, 5.674, 10.531], [2.701, 1.502, 12.488], [0.162, 8.718, 13.116], [6.31, 6.372, 10.723], [5.744, 1.463, 13.328], [6.869, 4.82, 11.03], [10.291, 5.044, 9.632], [6.342, 1.71, 7.571], [2.511, 9.424, 8.394], [1.383, 8.343, 5.884], [2.748, 9.318, 12.579], [2.467, 2.821, 7.331], [5.47, 8.047, 7.264], [5.261, 2.635, 6.755], [7.095, 1.224, 14.216], [9.355, 0.16, 6.52], [1.267, 4.969, 6.535], [10.402, 2.577, 6.445], [9.43, 6.233, 8.921], [3.481, 10.419, 5.736], [10.253, 1.352, 8.695], [1.769, 10.305, 9.496], [5.223, 6.385, 9.496], [2.72, 5.62, 6.214], [4.354, 3.257, 15.335], [9.333, 4.311, 10.675], [5.882, 1.822, 9.143], [4.09, 7.371, 14.573], [2.553, 2.772, 11.468], [7.583, 8.795, 5.935], [6.082, 9.27, 6.4], [5.04, 1.756, 10.5], [3.573, 0.14, 12.258], [8.897, 7.656, 9.455], [2.229, 6.995, 5.45], [10.415, 0.478, 11.134], [9.071, 9.065, 6.591], [2.196, 9.582, 5.165], [10.263, 5.444, 12.863], [1.453, 8.596, 7.49], [3.56, 4.339, 5.548], [7.425, 7.381, 10.072], [3.37, 10.364, 7.376], [9.711, 8.235, 10.733], [4.518, 7.212, 8.273], [3.714, 2.834, 6.234], [8.35, 2.176, 11.37], [8.181, 4.026, 13.183], [9.2, 0.966, 12.066], [8.094, 3.809, 11.544], [9.806, 1.506, 13.452], [0.749, 0.995, 9.883], [3.966, 2.97, 10.668], [3.457, 1.497, 5.305], [0.27, 9.76, 21.808], [3.774, 1.987, 22.016], [8.582, 1.73, 16.263], [3.382, 1.07, 18.639], [5.564, 3.318, 20.191], [7.273, 0.514, 23.397], [8.635, 0.56, 19.052], [7.269, 9.76, 21.81], [3.987, 3.505, 18.275], [5.558, 5.839, 19.79], [0.114, 6.113, 18.084], [5.521, 6.921, 23.828], [7.282, 4.605, 19.725], [3.772, 0.513, 23.396], [9.132, 2.182, 18.172], [7.289, 9.834, 19.728], [9.08, 2.84, 14.675], [2.021, 8.352, 22.293], [9.022, 3.105, 22.312], [9.02, 4.479, 23.782], [2.022, 1.664, 23.832], [8.97, 7.377, 18.573], [5.521, 8.351, 22.292], [1.997, 7.477, 18.494], [2.191, 2.515, 17.727], [5.423, 2.097, 18.412], [5.475, 7.304, 18.401], [3.692, 4.791, 19.737], [3.841, 9.908, 19.674], [7.27, 5.771, 23.407], [3.77, 5.771, 23.406], [5.484, 8.577, 20.133], [9.02, 6.92, 23.828], [5.52, 9.725, 23.759], [1.912, 5.987, 19.918], [2.019, 4.479, 23.781], [5.522, 3.103, 22.313], [2.201, 4.491, 16.855], [0.145, 3.619, 17.917], [1.958, 3.401, 19.947], [0.271, 5.77, 23.406], [5.704, 3.595, 16.258], [3.769, 4.511, 21.827], [0.272, 0.514, 23.396], [8.835, 8.488, 20.168], [5.416, 6.467, 16.531], [7.419, 5.9, 17.952], [0.27, 4.512, 21.826], [5.521, 4.479, 23.781], [7.272, 4.513, 21.826], [2.206, 8.7, 20.08], [0.271, 1.989, 22.017], [9.024, 9.724, 23.76], [2.02, 6.92, 23.826], [3.837, 8.635, 18.092], [3.771, 7.235, 22.011], [0.27, 7.234, 22.009], [9.021, 8.35, 22.293], [0.62, 1.075, 17.425], [8.968, 5.863, 19.95], [2.023, 3.103, 22.312], [9.022, 1.663, 23.834], [7.271, 7.234, 22.01], [7.273, 1.989, 22.018], [10.022, 6.493, 15.272], [1.426, 9.379, 15.389], [0.253, 4.721, 19.744], [5.524, 1.664, 23.835], [2.022, 9.726, 23.761], [0.283, 3.711, 15.149], [8.48, 4.559, 15.801], [3.766, 9.759, 21.808], [7.282, 3.119, 18.288], [4.926, 2.672, 13.962], [7.32, 10.47, 15.716], [3.777, 4.708, 14.907], [6.495, 8.998, 14.902], [0.227, 8.587, 17.951], [6.801, 5.116, 16.265], [1.778, 8.333, 13.75], [0.268, 9.889, 16.629], [0.516, 5.163, 16.36], [3.37, 2.231, 16.092], [3.58, 6.096, 16.027], [5.784, 7.457, 13.956], [9.115, 3.307, 20.089], [7.227, 8.49, 18.134], [6.884, 6.057, 14.577], [8.442, 10.022, 12.311], [9.013, 9.686, 16.061], [4.83, 0.124, 13.313], [8.897, 5.94, 13.958], [5.665, 0.599, 19.738], [8.403, 7.462, 13.009], [6.213, 0.607, 17.052], [1.877, 6.812, 16.244], [5.756, 7.027, 12.131]]}, "structure_after_r2SCAN": {"cell_angstrom": [10.5, 10.5, 29.0], "elements": "Si O O O O Si O Si O O O O O O O O Si O O O O Si Si O Si Si Si Si O O O O O O O O O Si O O O Si Si O O O Si O Si Si Si Si O O Si O O O O O O O Si Si O O Si Si O Si O O O O O O O Hf O O O O O O Hf Hf Hf Hf Hf Hf Hf O O Hf Hf Hf Hf Hf Hf Hf Hf Hf Hf O O O O O Hf O O O Hf O O Hf O O O O O O O O O O O O O Hf O O Hf O O O O O Hf O O O O O O O Ta O O O Ti Ti Ti Ta O Ti Ti O O O O O O Ti O O O O O", "tags": "0000011001100101111111111000100010000001101111100111010010010100111111102211121211121211122221211111122122122111212211122212221222112222111221121111111111111111111111111", "positions_angstrom": [[9.438, 1.567, 7.301], [3.667, 6.087, 7.461], [10.252, 8.343, 5.681], [7.912, 2.169, 7.454], [0.241, 3.894, 8.582], [9.319, 8.658, 12.219], [3.726, 6.274, 17.98], [0.986, 3.529, 7.209], [6.335, 0.138, 7.216], [2.031, 6.727, 12.886], [4.238, 0.361, 10.734], [3.45, 8.221, 8.984], [4.907, 9.695, 5.324], [1.508, 2.365, 10.311], [9.073, 8.654, 8.18], [2.111, 4.137, 12.22], [1.29, 5.541, 12.083], [6.051, 1.888, 11.72], [1.053, 5.718, 10.468], [2.717, 1.555, 12.473], [0.173, 8.78, 13.097], [6.333, 6.374, 10.685], [5.78, 1.499, 13.25], [6.906, 4.83, 10.972], [10.324, 5.066, 9.612], [6.342, 1.71, 7.571], [2.511, 9.424, 8.394], [1.383, 8.343, 5.884], [2.757, 9.361, 12.523], [2.467, 2.821, 7.331], [5.47, 8.047, 7.264], [5.261, 2.635, 6.755], [7.139, 1.258, 14.114], [9.355, 0.16, 6.52], [1.267, 4.969, 6.535], [10.402, 2.577, 6.445], [9.43, 6.233, 8.921], [3.481, 10.419, 5.736], [10.253, 1.352, 8.695], [1.789, 10.324, 9.487], [5.232, 6.38, 9.481], [2.72, 5.62, 6.214], [4.429, 3.335, 15.2], [9.395, 4.337, 10.678], [5.882, 1.834, 9.12], [4.145, 7.471, 14.483], [2.571, 2.812, 11.438], [7.583, 8.795, 5.935], [6.082, 9.27, 6.4], [5.036, 1.774, 10.463], [3.578, 0.19, 12.237], [8.906, 7.659, 9.445], [2.229, 6.995, 5.45], [10.434, 0.467, 11.105], [9.071, 9.065, 6.591], [2.196, 9.582, 5.165], [10.333, 5.496, 12.802], [1.453, 8.596, 7.49], [3.56, 4.339, 5.548], [7.431, 7.401, 10.049], [3.37, 10.364, 7.376], [9.736, 8.247, 10.704], [4.518, 7.212, 8.273], [3.714, 2.834, 6.234], [8.381, 2.198, 11.312], [8.239, 4.06, 13.125], [9.217, 0.986, 12.01], [8.131, 3.832, 11.494], [9.842, 1.518, 13.389], [0.768, 1.009, 9.868], [3.978, 2.996, 10.627], [3.457, 1.497, 5.305], [0.379, 9.797, 21.635], [3.884, 2.023, 21.843], [8.664, 1.776, 16.139], [3.462, 1.134, 18.497], [5.675, 3.362, 20.028], [7.382, 0.551, 23.224], [8.721, 0.617, 18.928], [7.378, 9.797, 21.637], [4.094, 3.568, 18.126], [5.657, 5.884, 19.609], [0.238, 6.199, 17.958], [5.63, 6.958, 23.655], [7.386, 4.652, 19.558], [3.882, 0.549, 23.222], [9.236, 2.225, 18.042], [7.381, 9.874, 19.563], [9.19, 2.902, 14.582], [2.13, 8.388, 22.119], [9.131, 3.141, 22.139], [9.129, 4.515, 23.608], [2.132, 1.701, 23.659], [9.069, 7.438, 18.396], [5.631, 8.388, 22.119], [2.083, 7.54, 18.345], [2.278, 2.589, 17.598], [5.517, 2.153, 18.264], [5.574, 7.371, 18.238], [3.795, 4.859, 19.568], [3.94, 9.966, 19.503], [7.38, 5.807, 23.234], [3.88, 5.808, 23.233], [5.589, 8.614, 19.965], [9.13, 6.956, 23.654], [5.629, 9.762, 23.586], [2.022, 6.039, 19.764], [2.128, 4.515, 23.608], [5.632, 3.14, 22.14], [2.282, 4.58, 16.752], [0.197, 3.716, 17.754], [2.049, 3.451, 19.752], [0.38, 5.807, 23.232], [5.788, 3.654, 16.115], [3.879, 4.548, 21.654], [0.382, 0.551, 23.222], [8.927, 8.528, 19.991], [5.52, 6.531, 16.364], [7.511, 5.965, 17.799], [0.38, 4.549, 21.653], [5.63, 4.516, 23.608], [7.381, 4.549, 21.653], [2.311, 8.749, 19.913], [0.381, 2.026, 21.844], [9.134, 9.76, 23.587], [2.129, 6.957, 23.653], [3.946, 8.707, 17.922], [3.881, 7.271, 21.838], [0.38, 7.27, 21.836], [9.131, 8.386, 22.12], [0.682, 1.162, 17.316], [9.063, 5.913, 19.777], [2.133, 3.14, 22.139], [9.132, 1.7, 23.661], [7.38, 7.27, 21.836], [7.383, 2.025, 21.845], [10.078, 6.588, 15.198], [1.545, 9.464, 15.311], [0.349, 4.791, 19.584], [5.634, 1.7, 23.662], [2.132, 9.762, 23.588], [0.41, 3.758, 15.019], [8.602, 4.627, 15.7], [3.876, 9.796, 21.634], [7.38, 3.174, 18.127], [4.999, 2.757, 13.828], [7.408, 10.513, 15.593], [3.853, 4.788, 14.774], [6.585, 9.033, 14.784], [0.32, 8.662, 17.812], [6.893, 5.17, 16.138], [1.804, 8.381, 13.703], [0.35, 9.976, 16.511], [0.59, 5.216, 16.226], [3.45, 2.312, 15.962], [3.65, 6.177, 15.886], [5.85, 7.491, 13.896], [9.22, 3.354, 19.928], [7.323, 8.558, 17.951], [6.976, 6.076, 14.467], [8.445, 10.052, 12.256], [9.114, 9.739, 15.919], [4.839, 0.183, 13.285], [8.968, 5.997, 13.88], [5.756, 0.637, 19.566], [8.428, 7.501, 12.943], [6.294, 0.662, 16.911], [1.943, 6.883, 16.068], [5.787, 7.024, 12.096]]}, "run_times": ["melt and quench of 2 cells with the learned potential PET-MAD, 64 runs (169 atoms): 2,321 to 8,262 s each on 4 vCPUs (AMD EPYC, Intel Xeon).", "r²SCAN relaxation, 128 runs (169 atoms): 108 to 1,834 s each on 16 vCPUs (AMD EPYC, Intel Xeon).", "HSE06 single point, 4 runs (169 atoms): 456 to 996 s each on 16 vCPUs (AMD EPYC, Intel Xeon)."]}